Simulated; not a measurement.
{"formula": "CsScF4", "space_group": "Cmcm", "property": "Bader charges", "method": {"name": "r²SCAN, with Bader's analysis of the density", "program": "our DFT code", "known_error": "In our tests on over 100 crystals, our DFT code's and VASP's mean charges of an element differed by 0.01 e in the median, and by about 0.3 e at most, in perchlorates, where our DFT code's match a calculation with all the electrons."}, "notes": ["A Bader charge is not an oxidation state: in a salt it's usually smaller, and in an alloy it also counts how the atoms share the space.", "Our own script averages the atoms' charges, and gives any maximum of the density on a bond between two like atoms of a non-metal or metalloid to those atoms.", "The remaining notes are on the crystal's structure and ground state.", "The gap of a halide in r²SCAN is typically 25 to 35% too narrow, by our tests."], "caution": "The crystal's structure or ground state is in some doubt; see the notes after the results.", "structure": {"cell": {"a": 4.115, "b": 13.929, "c": 8.119}, "sites": [["Cs", "4c", 0, 0.2714, 0.25], ["Sc", "4a", 0, 0, 0], ["F", "4b", 0, 0.5, 0], ["F", "4c", 0, 0.0231, 0.25], ["F", "8f", 0, 0.14, 0.537]], "relaxed_in": "r²SCAN", "starting_structure": "a calculated one, made by putting other elements into a structure from the Materials Project or the Crystallography Open Database and relaxing it with the learned potential PET-OMat"}, "values": {"mean_charges_e": {"Cs": 0.93, "Sc": 2.26, "F": -0.8}, "mean_basin_volumes_Å3": {"Cs": 35.6, "Sc": 8.2, "F": 16.8}}, "ground_state": {"method": "r²SCAN", "program": "our DFT code", "energy_above_hull_meV_per_atom": 9, "magnetic_order": "none"}, "notes_on_the_results": {"notes": ["The basins leave out 4% of the cell, where the density is under 0.001 electrons per bohr³.", "The remaining notes are on the crystal's structure and ground state.", "The crystal lies 9 meV per atom above another structure of this formula, one built by analogy with a form of CsVF₄, in space group Pmmn."]}, "run_times": {"this_property": ["Our DFT code, r²SCAN single point with Bader charges (12 atoms, 162 k-points): 24 s on 4 vCPUs (Intel Xeon)."]}}